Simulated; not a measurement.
{"formula": "Ca2MgAl", "space_group": "Fm-3m", "property": "phonon-limited electrical resistivity", "method": {"name": "An attempt at harmonic phonons and their coupling to the electrons by linear response in r²SCAN, without spin–orbit coupling", "program": "dft", "known_error": "In our tests, several metals that have been made had an imaginary phonon in PBEsol, and of the 48 that didn't, three had one in r²SCAN."}, "structure": {"cell": {"a": 7.632}, "sites": [["Ca", "8c", 0.25, 0.25, 0.25], ["Mg", "4a", 0, 0, 0], ["Al", "4b", 0.5, 0.5, 0.5]], "relaxed_in": "r²SCAN", "starting_structure": "a calculated one from the Alexandria database"}, "values": {"resistivity_300K_microohm_cm": null}, "ground_state": {"method": "r²SCAN", "program": "dft", "energy_above_hull_meV_per_atom": 35, "magnetic_order": "none"}, "notes_on_the_results": {"notes": ["No value is given. In r²SCAN it has an imaginary harmonic phonon, of 1.6i meV at q = (1, 0, 0) in the reciprocal axes of the cell that is given, which is small enough to be an error of the meshes or the functional. Over the two modes of that frequency, Mg has 47% of the atoms' mean square displacement, Al 30% and Ca 23%. Of the mean square motion between Mg and its nearest neighbours (Ca), 7% is along the bonds and the rest across them. There were 2 runs, in which the phonons' mesh, the k-points and the Fermi surface's mesh stood for supercells of the following widths. At 13, 40 and 106 Å, a calculated phonon was imaginary, at 1.0i meV. At 13, 53 and 106 Å, a calculated phonon was imaginary, at 1.6i meV."]}, "run_times": {"this_property": ["r²SCAN single point (4 atoms, 5×5×5 k-mesh): 3 s on 4 vCPUs (Intel Xeon).", "r²SCAN relaxation, 2 runs (4 atoms, 2 steps): 6 s (7×7×7 k-mesh) and 9 s (2,000 k-points) on 4 vCPUs (Intel Xeon).", "r²SCAN DFPT electron–phonon coupling with its ground state, Boltzmann resistivity and Eliashberg equations, completed despite an imaginary phonon, 2 runs (4 atoms, 16-point q-mesh, 8,192-point fine k- and q-mesh): 6.3 min (432 k-points) and 7.4 min (1,024 k-points) on 16 vCPUs (Intel Xeon).", "Together these used 3.7 vCPU-hours."]}}